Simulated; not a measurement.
{"formula": "Zr3RuAl3Si2", "space_group": "P-62m", "property": "magnetic ground state among collinear orders", "method": {"name": "r²SCAN", "program": "dft", "known_error": "On metals with no moment on V to Ni or in an f shell in our tests, it told rightly whether a magnet has a net moment or is an antiferromagnet in 4 of 7, gave moments to 7 of 18 that have no magnetic order, and made weak magnets' moments several times too large. Its competing phases and elements may have used any of our builds. Put on one zero, their energies agreed within 0.13 meV per atom in nine of ten, but about one magnetic run in fifty ended in another state."}, "notes": ["The moments are spins alone, and a site's is that within a sphere whose radius is about 0.4 of its atom's shortest bond."], "caution": "Some of these results are doubtful; see the notes after them.", "values": {"magnetic_order": "ferromagnetic", "kind_of_order_is_decided_in_this_method": false, "net_moment_μB_per_formula_unit": 0.29, "magnetisation_T": 0.022, "site_moments_μB": {"Zr": 0.06}, "spin_polarisation_at_fermi_level_percent": -2, "list_of_orders": [{"order": "parallel spins", "energy_meV_per_magnetic_atom": -1.7}, {"order": "no moments", "energy_meV_per_magnetic_atom": 0}]}, "structure": {"cell": {"a": 6.603, "c": 4.032}, "sites": [["Zr", "3f", 0.4216, 0, 0], ["Ru", "1a", 0, 0, 0], ["Al", "3g", 0.7618, 0, 0.5], ["Si", "2d", "1/3", "2/3", 0.5]], "relaxed_in": "r²SCAN", "starting_structure": "a calculated one from the Alexandria database"}, "ground_state": {"method": "r²SCAN", "program": "dft", "energy_above_hull_meV_per_atom": 66}, "notes_on_the_results": {"notes": ["By their coarse meshes of k-points, the list's energies can be several meV off.", "The polarisation is averaged over about 0.1 eV, and is negative since it favours the minority spin.", "The magnetic order is undecided, since the lowest states are too close to rank with confidence. The values are for one of them. DFT often gives a metal weak moments that the real one lacks, so this one's may not be real.", "This is the lowest state found from eight collinear starts. The list's distances and energies, per Zr, are from rougher runs with fewer k-points, on the structure relaxed from parallel spins. With the full k-points, and relaxed only where that promised a gain, the best other state lies 0.9 meV per Zr higher."]}}